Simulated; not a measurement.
{"formula": "Cs2NpO2Cl4", "space_group": "C2/m", "property": "effective masses", "method": {"name": "r²SCAN+rVV10 without spin–orbit coupling or phonons, as the bare bands' conductivity masses, averaged over each edge's carriers at 300 K", "program": "The DFT code and BoltzTraP2 26.3.1"}, "notes": ["A carrier's mass is the harmonic mean over directions.", "The distance to the next band is the least at one k-point, among the states within 0.1 eV of the edge.", "A density-of-states mass is that of one band with both spins which would hold as many carriers.", "The moments are held in their order, which a real crystal may have lost at 300 K. Another order, even of nearly the same energy, can halve or double a heavy mass.", "Values are capped at 50 mₑ. A heavier mass is only rough, and the interpolation's noise can make it far too light.", "In reality an actinide's 5f bands are much changed by spin–orbit coupling and by correlation, which are left out, so the figures for any edge that is made of them are only a rough guide.", "Coordinates of k are in the reciprocal axes of the conventional cell.", "The remaining notes are on the crystal's structure and ground state.", "A partly filled 5f shell has several states in r²SCAN, and a calculation can end in one that is up to 0.1 eV per atom above the lowest, with another gap and another ranking of the magnetic orders.", "The ground state's moments on neptunium are the spins alone, without the orbital moments that spin–orbit coupling brings. The real moments on neptunium, and their order, may be quite different, or they may vanish.", "r²SCAN puts the filled 5f levels of neptunium too high and the empty ones too low, so the real gap may be much wider than r²SCAN's, as it was by 1.5 to 2 eV in our tests of three dioxides.", "With spin–orbit coupling a gap in r²SCAN+rVV10 is usually too narrow, so it needn't be nearer the real one than the gap without.", "r²SCAN+rVV10 can choose the wrong magnetic order, or give one to a crystal that really has none."], "caution": "Some of these results are doubtful; see the notes after them.", "values": {"electron_mass_mₑ": 8.5, "electron_masses_by_direction_mₑ": {"along b": 3.0, "along c": "over 50", "normal to the bc plane": "over 50"}, "electron_density_of_states_mass_mₑ": 9.4, "effective_density_of_conduction_states_at_300_K_per_cm3": 7.3e+20, "conduction_bottom_at": "zone-boundary point k = (0.5, 0.5, 0)", "distance_to_the_next_conduction_band_of_its_spin_eV": 0.01, "distance_to_the_conduction_bottom_of_the_other_spin_eV": 0.45, "hole_mass_mₑ": "over 50", "hole_masses_by_direction_mₑ": {"along c": "over 50", "along b": "over 50", "normal to the bc plane": "over 50"}, "hole_density_of_states_mass_mₑ": 26, "effective_density_of_valence_states_at_300_K_per_cm3": 3.3e+21, "valence_top_at": "zone-boundary point k = (0.5, 0.5, 0)", "distance_to_the_next_valence_band_of_its_spin_eV": 0.8, "distance_to_the_valence_top_of_the_other_spin_eV": 0.71}, "structure": {"cell": {"a": 11.788, "b": 7.533, "c": 5.805, "beta": 101.37}, "sites": [["Cs", "4i", 0.3333, 0, 0.6759], ["Np", "2a", 0, 0, 0], ["O", "4i", 0.1198, 0, 0.236], ["Cl", "8j", 0.1003, 0.2533, 0.7947]], "relaxed_in": "r²SCAN+rVV10", "starting_structure": "a calculated one from the Alexandria database"}, "ground_state": {"method": "r²SCAN+rVV10", "program": "dft", "energy_above_hull_meV_per_atom": 0, "magnetic_order": "ferromagnetic", "kind_of_order_is_decided_in_this_method": false}, "notes_on_the_results": {"notes": ["Electrons, whose edge lies at the zone-boundary point k = (0.5, 0.5, 0): 2.97 mₑ along b, 72 along c and 1800 normal to the bc plane, with a harmonic mean of 8.53. Their density-of-states mass, that of one band with both spins which would hold as many carriers as all their valleys do, is 9.42 mₑ. At the edge's own wavevector, the next band of its spin lies 0.11 eV higher. Among the states within 0.1 eV of the edge, that vertical distance falls to about 0.01 eV. The other spin's edge lies about 0.45 eV higher.", "Holes, whose edge lies at the zone-boundary point k = (0.5, 0.5, 0): 820 mₑ along c, 8700 along b and 23000 normal to the bc plane, with a harmonic mean of 2200. Their density-of-states mass, that of one band with both spins which would hold as many carriers as all their valleys do, is 25.6 mₑ. At the edge's own wavevector, the next band of its spin lies 0.92 eV lower. Among the states within 0.1 eV of the edge, that vertical distance falls to about 0.80 eV. The other spin's edge lies about 0.71 eV lower.", "HSE06 puts the valence top at zone-boundary point k = (1, 0, 0), so the holes' masses may differ from these.", "The gap of these bands, 1.32 eV, is well under HSE06's, 3.43, so their edges may be other states than the real ones, or have other shapes.", "The remaining notes are on the crystal's structure and ground state.", "The magnetic order is undecided, since the lowest states are too close to rank with confidence.", "The gap depends on the order: in r²SCAN+rVV10 and on the same k-points, another state, with opposed spins and no net moment, has a gap that is 0.07 eV wider."], "on_the_method": {"known_error": "We have no test on magnets or on bands as narrow as its electrons' and holes', whose masses depend strongly on the functional, and whose real carriers often hop as small polarons."}}, "run_times": {"this_property": ["r²SCAN+rVV10 single point with band energies, 5 runs (9 atoms, 240 k-points, spin-polarised): from 26 s (bands at 2 k-points) to 50 s (bands at 320 k-points) on 16 vCPUs, summing to 3.5 min.", "BoltzTraP2, band interpolation and Boltzmann transport (9 atoms, 6 bands, 330 irreducible k-points): 4 s on 4 vCPUs (AMD EPYC).", "Together these used 56 vCPU-minutes."]}}